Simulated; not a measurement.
{"formula": "CsAcMnTe3", "space_group": "P2_1/m", "property": "effective masses", "method": {"name": "r²SCAN+rVV10 without spin–orbit coupling or phonons, as the bare bands' conductivity masses, averaged over each edge's carriers at 300 K", "program": "The DFT code and BoltzTraP2 26.3.1", "known_error": "We have no test on magnets, whose masses depend strongly on the functional."}, "notes": ["A carrier's mass is the harmonic mean over directions.", "The distance to the next band is the least at one k-point, among the states within 0.1 eV of the edge.", "Spin–orbit coupling on its heavy atoms can change the masses markedly.", "The moments are held in their order, which a real crystal may have lost at 300 K. Another order, even of nearly the same energy, can halve or double a heavy mass.", "Values are capped at 50 mₑ. A heavier mass is only rough, and the interpolation's noise can make it far too light.", "Coordinates of k are in the reciprocal axes of the conventional cell.", "The remaining notes are on the crystal's structure and ground state.", "Without a U, the gap in r²SCAN+rVV10 of a compound with moments on an open d shell can be several times too narrow.", "With spin–orbit coupling a gap in r²SCAN+rVV10 is usually too narrow, so it needn't be nearer the real one than the gap without.", "r²SCAN+rVV10 can choose the wrong magnetic order, or give one to a crystal that really has none."], "structure": {"cell": {"a": 10.539, "b": 4.7, "c": 10.764, "beta": 106.52}, "sites": [["Cs", "2e", 0.2014, 0.25, 0.2375], ["Mn", "2e", 0.0771, 0.25, 0.5998], ["Ac", "2e", 0.6716, 0.25, 0.1431], ["Te", "2e", 0.1053, 0.25, 0.8569], ["Te", "2e", 0.5375, 0.25, 0.827], ["Te", "2e", 0.8148, 0.25, 0.4712]], "relaxed_in": "r²SCAN+rVV10", "starting_structure": "a calculated one from the Alexandria database"}, "values": {"electron_mass_mₑ": 1.4, "electron_masses_by_direction_mₑ": {"along [101]": 0.74, "along b": 1.9, "at 2° from [10−1]": 2.9}, "electron_density_of_states_mass_mₑ": 1.4, "effective_density_of_conduction_states_at_300_K_per_cm3": 4.2e+19, "conduction_bottom_at": "zone-boundary point k = (0, 0.5, 0)", "distance_to_the_next_conduction_band_of_its_spin_eV": 0.17, "hole_mass_mₑ": 0.93, "hole_masses_by_direction_mₑ": {"along b": 0.34, "along a": 4.0, "normal to the ab plane": "over 50"}, "hole_density_of_states_mass_mₑ": 2.3, "effective_density_of_valence_states_at_300_K_per_cm3": 8.8e+19, "valence_top_at": "Γ", "distance_to_the_next_valence_band_of_its_spin_eV": 0.03}, "ground_state": {"method": "r²SCAN+rVV10", "program": "dft", "energy_above_hull_meV_per_atom": 43, "magnetic_order": "antiferromagnetic"}, "notes_on_the_results": {"notes": ["Holes, whose edge lies at Γ: 0.34 mₑ along b, 3.97 along a and 83 normal to the ab plane, with a harmonic mean of 0.93. Their density-of-states mass, with all bands and valleys, is 2.31 mₑ. At the edge's own wavevector, the next band of its spin lies 0.12 eV lower. Among the states within 0.1 eV of the edge, that vertical distance falls to about 0.03 eV."]}, "run_times": {"this_property": ["r²SCAN+rVV10 single point with band energies, 6 runs (12 atoms, 72 k-points, spin-polarised): from 2.0 min (bands at 33 k-points) to 8.1 min (bands at 320 k-points) on 16 vCPUs, summing to 32 min.", "BoltzTraP2, band interpolation and Boltzmann transport (12 atoms, 16 bands, 539 irreducible k-points): 18 s on 4 vCPUs (AMD EPYC).", "Together these used 8.5 vCPU-hours."]}}